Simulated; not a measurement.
{"formula": "TaGe2", "space_group": "P6_222", "property": "lattice thermal conductivity", "of": {"temperature_K": 600}, "method": {"name": "the phonons' Boltzmann equation with three-phonon, four-phonon and isotope scattering but none by electrons, and wave-like tunnelling between branches, on forces from r²SCAN", "program": "The DFT code, phono3py 4.13 and FourPhonon 1.3, with our own scripts for the force constants", "known_error": "In our test on six metals, against the lattice's part in published calculations that have the electrons' scattering, three came within 15% and three were about 2 to 4 times too high, and four carbides and nitrides that we checked for their high values were 4 to 9 times too high."}, "notes": ["The conductivity is a mean over directions, for the perfect lattice as it is at 0 K, whether or not that survives to this temperature.", "The force constants were fitted to the forces in 100 randomly displaced supercells, without the long-range forces of Born charges, which need a gap.", "In r²SCAN the crystal has no gap, or one of under 0.1 eV. Heat that electrons carry, which is most of a good metal's, is left out, and so is their scattering of phonons. In our test, InAs, InSb and black phosphorus, whose calculated gaps are under 0.1 eV, came within 13% of their measured conductivities. Cu, TiC and θ-TaN came within 15% of the lattice's part in published calculations that have that scattering, but W was 4 times as high. Al was about 2 to 3.5 times as high as published even without it. TiN, HfN, TaC and NbC, which were checked for their high values, were 4 to 9 times as high as published lattice parts.", "The strongest bonds set the cubic forces' share, which says little of a loosely held atom.", "The carriers' medians are weighted by the heat that each mode carries, and that of the free path needn't be the product of the other two. These medians follow whichever modes still carry the heat, so more scattering can raise them.", "Branches are counted from the lowest at each wavevector.", "The phonons' mesh has 1,089 wavevectors, and a listed mode's share of the heat is that of all its equivalent wavevectors together. The modes nearest Γ also stand for the longer waves that the mesh misses, so their shares, and those of the lowest frequencies, depend on the mesh.", "Tunnelling between branches is in the conductivity, and is left out of the shares of the heat and of the medians. Tunnelling isn't calculated again for any figure in grains, with one isotope or without four-phonon scattering.", "The grains' walls are taken to scatter every phonon.", "The heat capacity and the diffusivity too are the vibrations' alone.", "The supercells' electrons are smeared by 0.2 eV, which weakens any anomaly that comes from the Fermi surface.", "Wavevectors q are in the reciprocal axes of the conventional cell.", "The values leave out spin–orbit coupling."], "caution": "Some of these results are doubtful; see the notes after them.", "structure": {"cell": {"a": 4.97, "c": 6.743}, "sites": [["Ta", "3c", 0.5, 0, 0], ["Ge", "6i", 0.1636, 0.3272, 0]], "relaxed_in": "r²SCAN", "starting_structure": "a measured one from the Crystallography Open Database"}, "values": {"conductivity_W_per_m_K": 4.3, "conductivity_by_axis_W_per_m_K": {"a": 3.8, "b": 3.8, "c": 5.3}, "isotopically_pure_conductivity_W_per_m_K": 4.4, "conductivity_in_100_nm_grains_W_per_m_K": 3.2, "lattice_thermal_diffusivity_mm2_per_s": 1.7, "isochoric_heat_capacity_MJ_per_m3_K": 2.55, "heat_carriers": {"median_free_path_nm": 21, "median_speed_km_per_s": 2.8, "median_lifetime_ps": 7.6, "percent_of_heat_capacity_that_carries_half_the_heat": 1.1}, "frequency_below_which_heat_is_carried_cm-1": {"50%": 69, "90%": 145}, "percent_of_heat_by_frequency_cm-1": {"0 to 40": 21, "40 to 60": 21, "60 to 80": 19, "80 to 100": 16, "100 to 120": 7, "120 to 140": 5, "140 to 160": 4, "160 to 180": 2, "180 to 200": 3, "over 200": 2}, "percent_of_heat_by_branch": {"1": 22, "2": 23, "3": 29, "4": 5, "5": 1, "6": 1, "7 to 27": 18}, "modes_that_carry_the_most_heat": [{"branch": 3, "at": "q = (1/11, 0, 1/9)", "equivalent_wavevectors": 12, "frequency_cm-1": 47, "speed_km_per_s": 5.1, "lifetime_ps": 24, "percent_of_heat": 7.4}, {"branch": 3, "at": "q = (1/11, 0, 0)", "equivalent_wavevectors": 6, "frequency_cm-1": 36, "speed_km_per_s": 5.0, "lifetime_ps": 17, "percent_of_heat": 3.1}, {"branch": 3, "at": "q = (1/11, 0, 2/9)", "equivalent_wavevectors": 12, "frequency_cm-1": 71, "speed_km_per_s": 4.9, "lifetime_ps": 12, "percent_of_heat": 2.9}, {"branch": 1, "at": "q = (1/11, 0, 0)", "equivalent_wavevectors": 6, "frequency_cm-1": 22, "speed_km_per_s": 3.2, "lifetime_ps": 34, "percent_of_heat": 2.6}, {"branch": 3, "at": "q = (0, 0, 1/9)", "equivalent_wavevectors": 2, "frequency_cm-1": 33, "speed_km_per_s": 5.9, "lifetime_ps": 35, "percent_of_heat": 2.4}, {"branch": 3, "at": "q = (1/11, 1/11, 1/9)", "equivalent_wavevectors": 12, "frequency_cm-1": 67, "speed_km_per_s": 4.5, "lifetime_ps": 11, "percent_of_heat": 2.1}, {"branch": 1, "at": "q = (1/11, 0, 1/9)", "equivalent_wavevectors": 12, "frequency_cm-1": 28, "speed_km_per_s": 3.1, "lifetime_ps": 18, "percent_of_heat": 2.1}, {"branch": 2, "at": "q = (1/11, 0, 0)", "equivalent_wavevectors": 6, "frequency_cm-1": 23, "speed_km_per_s": 3.0, "lifetime_ps": 30, "percent_of_heat": 2.0}], "heat_capacity_weighted_anharmonic_linewidth_percent_of_frequency": 1.1, "cubic_forces_at_classical_thermal_displacements_percent_of_harmonic": 19, "four_phonon_percent_of_heat_carrying_phonons_scattering": 10, "tunnelling_percent_of_conductivity": 5}, "ground_state": {"method": "r²SCAN", "program": "dft", "energy_above_hull_meV_per_atom": 26, "magnetic_order": "none"}, "notes_on_the_results": {"notes": ["Its phonons live so long that scattering by electrons, which is left out, may well dominate. So the conductivity may be several times too high, and fall too fast with temperature.", "The conductivity would be 12% higher without four-phonon scattering, and unchanged in the relaxation-time approximation.", "Our own correction for the longest sound waves, which phono3py's mesh samples poorly, gives 10% of the conductivity.", "A separate calculation of its harmonic spectrum, by frozen waves, found no imaginary mode at its own wavevectors."]}, "run_times": {"this_property": ["Drawing of randomly displaced supercells: 1 s on 4 vCPUs (Intel Xeon).", "r²SCAN single point, 104 runs: from 9 s (27 atoms, 3×3×3 k-mesh) to 1.9 min (36 atoms, 30 k-points) on 16 vCPUs, summing to 62 min.", "phono3py and FourPhonon, phonon Boltzmann transport with three-phonon scattering and randomly sampled four-phonon processes, after a fit of force constants to given forces (9 atoms, 1,089 three-phonon q-points): 2.4 min on 16 vCPUs (AMD EPYC).", "Together these used 17 vCPU-hours."]}}